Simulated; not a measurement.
{"material": "amorphous Sn₅₉Al₂₇In₁₄ oxide", "family": "amorphous oxide semiconductors", "design": {"base": "Sn", "second": "Al", "second_percent": 27, "third": "In", "third_percent": 14, "fourth": null, "fourth_percent": 0}, "nominal_atomic_percent": {"Al": 9.66, "In": 5.01, "O": 64.22, "Sn": 21.11}, "method": "One cell of this glass, which learned potentials quenched from the melt and DFT then relaxed. One cell's values scatter about the glass's. Springs kept the hot anions from pairing. So fast a quench leaves more disorder than a real glass has, and the composition may really crystallise or unmix. VASP then calculated the cells in r²SCAN+rVV10 at one k-point, without spin. A cell counts as relaxed if no force is over 0.15 eV/Å. A learned potential proposes how the ions follow a strain or a field, and directions in which it slides are pinned. That can leave one cell's modulus a fifth too high. The moduli are Voigt's averages, an upper bound. Neighbours are counted within 1.32 times the cation's usual distance to its three nearest anions, and their means are over the cations. The mean bond length averages each kind of bond's median. The formation energy is from the elements' crystals and molecules, whose runs had their own cutoff and k-meshes, with no correction. The electrons' responses are plain r²SCAN's. The spectrum is of independent electrons on a finer mesh, with the empty bands raised by HSE06's shift. Tauc's line is fitted where α is 30,000 to 200,000 per cm, and no gap is given where it ends well below the cells' lowest transitions. The index is at 633 nm, from ε∞ in a finite field, with that spectrum's dispersion.", "check_against_measurements": {"summary": "Against measurements on dense films and bulk glasses of oxides and oxynitrides, this method's mean error, and its root-mean-square error in a change, were: density 1% low and 5% (45 cases); Young's modulus 18% low and 21% (29 cases); index 1% high and 3% (34 cases); dielectric constant κ 3% low and 37% (76 cases); Tauc gap 13% low and 23% (31 cases, and 1 with no value). Over amorphous materials of all sorts, they were 1% high and 2% for 50 bond lengths, and 1% high and 13% for 53 coordination numbers. No formation energy or thermal conductivity was compared.", "properties": {"density": {"bar": "met", "least_change_taken_as_resolved": "12%"}, "Young's modulus": {"bar": "missed, with an error in a change of 21% (23% among films), against a bar of 11% and 64% for predicting no change", "least_change_taken_as_resolved": "26%"}, "refractive index": {"bar": "missed, with an error in a change of 4.1% among films, against a bar of 3.5% and 19% for predicting no change", "least_change_taken_as_resolved": "7%"}, "dielectric constant κ": {"bar": "missed, with an error in a change of 37% (45% among films), against a bar of 15% and 90% for predicting no change", "least_change_taken_as_resolved": "57%"}, "mean bond length": {"bar": "missed, with an error in a change of 2.7% among films, against a bar of 2% and 22% for predicting no change", "least_change_taken_as_resolved": "4%"}, "mean coordination number": {"bar": "missed, with an error in a change of 13% (15% among films), against a bar of 10% and 69% for predicting no change", "least_change_taken_as_resolved": "17%"}}}, "atoms_in_the_cell": {"Al": 11, "In": 5, "O": 66, "Sn": 21}, "density_g_per_cm3": 5.748, "youngs_modulus_gpa": 138.017, "mean_coordination": 5.459, "mean_bond_length_angstrom": 2.026, "formation_energy_ev_per_atom": -2.132, "bulk_modulus_gpa": 124.595, "shear_modulus_gpa": 52.463, "failures": [], "structure_from_the_learned_potential": {"cubic_cell_side_angstrom": 10.86, "positions_angstrom": {"Al": [[7.233, 6.871, 8.735], [6.408, 9.986, 8.836], [8.872, 5.666, 2.309], [9.203, 5.802, 10.107], [0.427, 3.98, 6.709], [4.32, 0.498, 5.937], [5.834, 6.251, 0.841], [8.176, 8.527, 0.418], [6.107, 2.274, 8.365], [4.06, 3.826, 10.563], [4.831, 3.87, 2.451]], "In": [[0.592, 4.69, 3.48], [8.622, 1.459, 6.835], [2.667, 1.48, 1.358], [8.554, 0.611, 10.227], [1.245, 4.323, 9.866]], "O": [[7.103, 10.701, 2.707], [7.557, 4.883, 4.978], [1.956, 7.946, 7.317], [5.59, 4.254, 0.658], [5.084, 4.195, 4.314], [1.332, 3.2, 8.02], [2.438, 5.532, 3.92], [8.675, 1.754, 1.103], [6.638, 3.071, 2.627], [8.168, 10.307, 5.728], [6.325, 6.096, 7.225], [8.328, 1.936, 4.808], [4.29, 10.175, 4.416], [5.562, 1.349, 4.92], [3.418, 5.132, 6.837], [2.164, 0.4, 3.301], [2.505, 9.053, 10.468], [9.693, 4.017, 2.591], [6.948, 0.628, 8.082], [4.204, 10.603, 1.496], [0.847, 3.4, 5.141], [9.898, 6.263, 3.822], [3.242, 4.199, 1.352], [8.165, 5.202, 8.82], [10.343, 1.005, 3.248], [10.746, 0.777, 6.017], [8.998, 6.809, 6.915], [8.495, 7.434, 9.878], [9.614, 3.568, 6.962], [4.849, 5.794, 2.474], [2.665, 1.27, 5.973], [0.705, 5.745, 6.542], [10.635, 3.458, 10.82], [4.803, 9.766, 9.599], [5.018, 3.618, 8.957], [3.07, 2.326, 10.184], [4.334, 7.518, 8.095], [6.886, 7.779, 5.026], [9.472, 9.056, 3.834], [8.427, 4.997, 0.599], [4.641, 1.491, 7.54], [0.165, 9.029, 9.088], [0.848, 0.825, 0.526], [1.331, 2.737, 2.648], [4.449, 9.803, 6.919], [9.731, 0.781, 8.518], [10.831, 5.991, 9.382], [1.069, 9.133, 2.031], [10.434, 8.847, 6.599], [5.988, 6.246, 9.827], [2.034, 0.03, 8.335], [9.271, 7.328, 1.478], [0.967, 6.25, 1.798], [7.124, 2.279, 9.924], [4.084, 6.873, 0.354], [6.916, 8.546, 7.897], [1.517, 8.04, 4.484], [6.963, 3.062, 6.935], [7.165, 5.97, 2.515], [6.404, 8.021, 0.967], [3.092, 5.084, 9.712], [3.648, 8.139, 2.415], [7.31, 9.872, 10.319], [4.309, 2.134, 2.428], [4.417, 7.16, 5.098], [9.547, 9.818, 0.518]], "Sn": [[5.289, 0.495, 3.054], [0.641, 9.713, 0.147], [0.069, 7.266, 7.812], [7.394, 3.294, 0.756], [8.741, 8.368, 5.596], [5.495, 8.084, 6.517], [8.663, 0.144, 3.87], [0.183, 10.469, 7.606], [10.498, 2.348, 1.619], [3.177, 9.118, 8.517], [6.672, 3.028, 4.722], [4.513, 8.837, 0.587], [4.601, 5.537, 8.381], [2.95, 6.216, 1.946], [10.744, 7.772, 2.837], [2.518, 6.491, 5.702], [6.001, 6.071, 4.139], [2.641, 9.375, 3.516], [1.109, 1.528, 4.545], [2.827, 1.923, 8.103], [8.093, 4.854, 6.899]]}}, "structure_relaxed_by_dft": {"cubic_cell_side_angstrom": 10.848, "positions_angstrom": {"Al": [[7.228, 6.865, 8.725], [6.415, 9.98, 8.823], [8.857, 5.65, 2.308], [9.194, 5.8, 10.104], [0.424, 3.976, 6.714], [4.323, 0.498, 5.931], [5.827, 6.245, 0.839], [8.162, 8.517, 0.423], [6.101, 2.268, 8.354], [4.058, 3.817, 10.545], [4.809, 3.867, 2.448]], "In": [[0.593, 4.684, 3.484], [8.619, 1.455, 6.822], [2.663, 1.478, 1.349], [8.557, 0.612, 10.221], [1.245, 4.33, 9.889]], "O": [[7.092, 10.68, 2.704], [7.55, 4.885, 4.968], [1.951, 7.937, 7.32], [5.574, 4.238, 0.664], [5.08, 4.195, 4.305], [1.329, 3.207, 8.03], [2.435, 5.538, 3.912], [8.661, 1.745, 1.114], [6.613, 3.023, 2.622], [8.151, 10.298, 5.715], [6.318, 6.085, 7.214], [8.329, 1.943, 4.792], [4.294, 10.168, 4.408], [5.561, 1.352, 4.921], [3.415, 5.108, 6.822], [2.154, 0.389, 3.294], [2.503, 9.052, 10.455], [9.676, 4.008, 2.594], [6.953, 0.629, 8.063], [4.226, 10.614, 1.472], [0.85, 3.399, 5.146], [9.881, 6.255, 3.823], [3.225, 4.2, 1.338], [8.169, 5.199, 8.808], [10.343, 0.999, 3.24], [10.745, 0.765, 6.001], [8.978, 6.806, 6.909], [8.488, 7.43, 9.866], [9.601, 3.556, 6.959], [4.836, 5.79, 2.466], [2.671, 1.28, 5.961], [0.694, 5.741, 6.548], [10.61, 3.439, 10.801], [4.808, 9.751, 9.578], [5.011, 3.61, 8.94], [3.076, 2.311, 10.171], [4.328, 7.507, 8.076], [6.879, 7.78, 5.005], [9.466, 9.048, 3.821], [8.413, 4.986, 0.597], [4.642, 1.473, 7.541], [0.154, 9.019, 9.085], [0.843, 0.822, 0.522], [1.335, 2.742, 2.644], [4.438, 9.789, 6.899], [9.73, 0.784, 8.512], [10.825, 5.994, 9.389], [1.081, 9.104, 2.026], [10.424, 8.842, 6.589], [5.988, 6.228, 9.819], [2.042, 0.036, 8.32], [9.255, 7.306, 1.472], [0.958, 6.238, 1.781], [7.093, 2.261, 9.924], [4.074, 6.874, 0.344], [6.913, 8.538, 7.885], [1.508, 8.029, 4.497], [6.949, 3.065, 6.924], [7.148, 5.945, 2.504], [6.4, 8.013, 0.975], [3.091, 5.079, 9.697], [3.643, 8.144, 2.41], [7.31, 9.861, 10.306], [4.277, 2.14, 2.447], [4.409, 7.147, 5.094], [9.536, 9.798, 0.54]], "Sn": [[5.287, 0.513, 3.049], [0.639, 9.701, 0.152], [0.058, 7.264, 7.812], [7.382, 3.285, 0.76], [8.732, 8.367, 5.585], [5.492, 8.08, 6.502], [8.659, 0.149, 3.855], [0.19, 10.46, 7.601], [10.486, 2.345, 1.62], [3.175, 9.108, 8.507], [6.667, 3.03, 4.718], [4.513, 8.837, 0.584], [4.595, 5.529, 8.367], [2.942, 6.221, 1.936], [10.726, 7.762, 2.828], [2.51, 6.479, 5.704], [5.992, 6.071, 4.129], [2.637, 9.358, 3.533], [1.117, 1.532, 4.539], [2.828, 1.933, 8.088], [8.083, 4.848, 6.889]]}}, "run_times": ["melt and quench on the learned potential PET-MAD-S 1.6 (with VASP's single points, to correct its pressure), 6 runs (98 to 103 atoms): 2,500 to 3,396 s each on 16 vCPUs (AMD EPYC, Intel Xeon).", "r²SCAN+rVV10 relaxation in VASP, 6 runs (98 to 103 atoms): 360 to 1,014 s each on 16 vCPUs (AMD EPYC, Intel Xeon).", "r²SCAN response to a field in VASP, 4 runs (98 to 103 atoms): 1,776 to 2,482 s each on 16 vCPUs (AMD EPYC, Intel Xeon).", "r²SCAN+rVV10 force constants in VASP, 4 runs (98 to 103 atoms): 606 to 1,171 s each on 16 vCPUs (AMD EPYC).", "r²SCAN+rVV10 elastic constants in VASP, 6 runs (98 to 103 atoms): 1,040 to 2,772 s each on 16 vCPUs (AMD EPYC, Intel Xeon).", "HSE06 levels in VASP, 4 runs (98 to 103 atoms): 238 to 371 s each on 16 vCPUs (AMD EPYC).", "r²SCAN optical spectrum in VASP, 4 runs (98 to 103 atoms): 1,467 to 2,328 s each on 16 vCPUs (AMD EPYC, Intel Xeon)."]}